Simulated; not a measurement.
{"formula": "WO3", "space_group": "P2_1/c", "property": "relaxed structure and ground state", "method": {"name": "BEEF-vdW", "program": "VASP 6.6.1", "in_general": "The crystal is relaxed with density functional theory in VASP, a plane-wave PAW code, using BEEF-vdW, a nonlocal van der Waals functional that was trained on molecules, solids and surfaces, with spin. DFT starts from a learned potential's guess (PET-MAD or PET-OMat) where that lies near the starting structure, and from the starting structure too where the guess goes far. A few collinear magnetic orders are tried wherever a moment survives, and the relaxation keeps the starting symmetry unless such an order lowers it. All this is at 0 K, for perfectly ordered crystals, without zero-point energy, spin–orbit coupling or a Hubbard U. VASP gives the energies, forces and stresses, and our own optimiser moves the atoms and the cell, with the stress corrected for the finite cutoff."}, "caution": "Some of these results are doubtful; see the notes after them.", "values": {"volume_Å3_per_atom": 14.25, "density_g_per_cm3": 6.75, "formation_energy_eV_per_atom": -2.151, "band_gap_eV": 1.69, "least_direct_gap_eV": 1.69, "magnetic_order": "none"}, "structure": {"cell": {"a": 7.447, "b": 7.718, "c": 10.872, "beta": 133.12}, "sites": [["W", "4e", 0.0324, 0.0303, 0.2818], ["W", "4e", 0.4681, 0.5294, 0.7176], ["O", "4e", 0.0283, 0.2415, 0.7514], ["O", "4e", 0.226, -0.0085, 0.9973], ["O", "4e", 0.2315, 0.0183, 0.5028], ["O", "4e", 0.2698, 0.5255, 0.2691], ["O", "4e", 0.2689, 0.5254, 0.7695], ["O", "4e", 0.5153, 0.7414, 0.2393]], "relaxed_in": "BEEF-vdW", "starting_structure": "a measured one from the Crystallography Open Database", "before_relaxation": {"space_group": "P2_1/c", "cell": {"a": 7.306, "b": 7.54, "c": 10.527, "beta": 133.06}, "sites": [["W", "4e", 0.0269, 0.0353, 0.2807], ["W", "4e", 0.4606, 0.5269, 0.7141], ["O", "4e", 0.0219, 0.2432, 0.7318], ["O", "4e", 0.2088, 0.016, 0.9944], ["O", "4e", 0.2219, 0.0383, 0.5046], ["O", "4e", 0.2813, 0.5364, 0.2839], ["O", "4e", 0.2919, 0.535, 0.7894], ["O", "4e", 0.4992, 0.7395, 0.2152]]}}, "measured": ["Measured at an unlisted temperature: a = 7.306 Å, b = 7.540 Å, c = 10.527 Å and β = 133.06° (Loopstra and Rietveld, Acta Crystallographica B 25, 1420, 1969; COD 2106382). The relaxed volume is 7.7% larger. In the measured cell, the relaxed fractional coordinates put every atom within 0.22 Å of its measured place."], "notes_on_the_results": {"notes": ["Relaxed WO₃: space group P2_1/c, which is within 0.1 Å of space group Pbcn, 32 atoms in the primitive cell, 14.25 Å³ per atom, 6.75 g/cm³", "Neighbours: W1 and W2 have 6 O at 1.76 to 2.23 Å [WO₆ octahedron, uneven bonds, angles 79 to 101°]. O1, O2, O3 and O6 have 2 W (1 at 1.76 to 1.79 and 1 at 2.12 to 2.23 Å) (167 to 169° apart). O4 and O5 have 2 W at 1.90 to 1.92 Å (165° apart). The shortest W–W distance is 3.78 Å.", "The strongest bonds, judged by their lengths, form a three-dimensional network, which would be layers without the W–O bonds of 2.23 Å or more.", "DFT ends in this structure from a learned potential's guess. From the starting structure it ends in a similar one, which isn't clearly lower.", "Formation energy: −2.151 eV per atom, from bcc W (space group Im-3m) and O₂ molecules.", "Magnetism: no moments survive from a start with parallel spins.", "Band gap (BEEF-vdW): 1.69 eV, direct, at Γ."]}, "run_times": {"this_calculation": ["The learned potential PET-MAD, first guess at the structure, which DFT may not use (32 atoms): 19 s on 4 vCPUs (Intel Xeon).", "VASP, BEEF-vdW single point, 3 runs (32 atoms): from 2.4 min (16 k-points, spin-polarised, light settings) to 3.5 min (48 k-points) on 32 vCPUs, summing to 8.6 min.", "The learned potential PET-OMat, finite-difference Hessian to precondition DFT's relaxation, 4 runs (32 atoms): 12 to 14 s each on 4 vCPUs (Intel Xeon), summing to 51 s.", "VASP, BEEF-vdW relaxation, 4 runs (32 atoms): from 11 min (8 k-points, 13 steps) to 20 min (16 k-points, 13 steps) on 32 vCPUs (Intel Xeon), summing to 58 min.", "VASP, BEEF-vdW single point with band energies (32 atoms, 3×3×3 k-mesh, bands at 105 k-points): 14 min on 32 vCPUs (AMD EPYC).", "Together these used 43 vCPU-hours."]}}